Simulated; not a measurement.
{"formula": "UNCl", "space_group": "P4/nmm", "property": "electric field gradients and quadrupole couplings", "method": {"name": "r²SCAN", "program": "dft", "known_error": "In our tests on 74 crystals, none a known magnet or with a U, 83 quadrupole couplings lay typically 10% from the measured ones, but small ones can be far off, and in four salts with nearly degenerate d orbitals Fe's Mössbauer splittings were mostly 1.6 to 3 times too large."}, "notes": ["The gradients are for atoms at rest. Vzz is the tensor's principal value of largest size. A coupling is the size of eQVzz/h, for the isotope's tabulated quadrupole moment Q (Stone, IAEA, INDC(NDS)-0833, 2021).", "Spin–orbit coupling is left out, which can move the gradients at and beside U. In our tests it moved some heavy elements' by next to nothing, and Bi's in Bi₂Se₃ by over half.", "The gradients are those of the magnetic state, whose order, uneven filling of the orbitals or slight distortion can give a site a gradient or an asymmetry that the structure's symmetry forbids. Where it makes a site's atoms differ, the largest is given. An NQR line leaves out the hyperfine field of that order, which would split it.", "The remaining notes are on the crystal's structure and ground state.", "A partly filled 5f shell has several states in r²SCAN, and a calculation can end in one that is up to 0.1 eV per atom above the lowest, with another gap and another ranking of the magnetic orders. In our tests against measurement, r²SCAN bound U₂N₃ too strongly, by 0.12 to 0.15 eV per atom, though it had UN's formation energy right.", "The ground state's moments on uranium are the spins alone, without the orbital moments that spin–orbit coupling brings. The real moments on uranium, and their order, may be quite different, or they may vanish.", "r²SCAN puts the filled 5f levels of uranium too high and the empty ones too low, so the real gap may be much wider than r²SCAN's, as it was by 1.5 to 2 eV in our tests of three dioxides.", "r²SCAN can choose the wrong magnetic order, or give one to a crystal that really has none."], "caution": "The crystal's structure or ground state is in some doubt; see the notes after the results.", "structure": {"origin_choice": 2, "cell": {"a": 3.971, "c": 6.904}, "sites": [["U", "2c", 0.25, 0.25, 0.165], ["N", "2a", 0.75, 0.25, 0], ["Cl", "2c", 0.25, 0.25, 0.628]], "relaxed_in": "r²SCAN", "starting_structure": "a measured one from the Crystallography Open Database"}, "values": {"sites": {"U": {"Vzz_1e21_V_per_m2": null}, "N": {"Vzz_1e21_V_per_m2": 0.39, "asymmetry": 0.19, "isotope": "14N", "quadrupole_coupling_size_MHz": 0.191, "highest_NQR_line_MHz": 0.153}, "Cl": {"Vzz_1e21_V_per_m2": -1.03, "asymmetry": 0.01, "Vzz_axis": "along c (towards a neighbouring U)", "isotope": "35Cl", "quadrupole_coupling_size_MHz": 2.03, "highest_NQR_line_MHz": 1.01}}}, "ground_state": {"method": "r²SCAN", "program": "dft", "energy_above_hull_meV_per_atom": 0, "magnetic_order": "antiferromagnetic", "kind_of_order_is_decided_in_this_method": false}, "notes_on_the_results": {"notes": ["In 10²¹ V/m², Vzz comes out as +9.97 (asymmetry 0.09) at U. That isn't given as a value, since the f shell may be partly filled, and this calculation can't be relied on for which of its orbitals are filled.", "By Löwdin's projections, Cl's p orbital along the axis of Vzz holds 1.80 electrons, and the two across it 1.79 each on average. These counts move charge from anions to cations, so they compare only between sites with like neighbours, and to about 0.03 electron. In our tests an imbalance of under 0.2 electron followed the gradient poorly.", "The remaining notes are on the crystal's structure and ground state.", "The magnetic order is undecided, since a start with parallel spins from this structure ends lower.", "Relaxed from the crystal's structure, a start with parallel spins ends as low or lower, so the magnetic order is in doubt."]}, "run_times": {"this_property": ["r²SCAN single point with electric field gradients (12 atoms, 168 k-points, spin-polarised): 36 s on 16 vCPUs (AMD EPYC).", "r²SCAN single point (12 atoms, 168 k-points, spin-polarised): 36 s on 16 vCPUs (AMD EPYC).", "Together these used 19 vCPU-minutes."]}}